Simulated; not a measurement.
{"material": "anatase TiO₂ with 1 Dy for Ti and 1 Ta for Ti in 16 formula units, in the lowest arrangement found, stress-free", "wanted": "its permittivity, soft modes and gap, as a capacitor's dielectric", "series": ["anatase TiO₂ with 1 M for Ti and 1 Ta for Ti in 16 formula units, in the lowest arrangement found, stress-free: M changes", "anatase TiO₂ with n times 1 Dy for Ti and 1 Ta for Ti, in the lowest arrangement found, stress-free: the share changes", "anatase TiO₂ with 1 Dy for Ti in 16 formula units, made neutral, in the lowest arrangement found, stress-free: what makes it neutral changes", "anatase TiO₂ with 1 Dy for Ti and 1 M for Ti in 16 formula units, in the lowest arrangement found, stress-free: M changes"], "method": "Plane-wave PAW DFT in VASP 6.6.1 (a patched build, r10), at 0 K and without spin, in a neutral periodic cell, Ti₁₄DyTaO₃₂. It has a cutoff of 600 eV, mostly the GW potentials, a correction for Pulay stress, and 4 k-points, moved a quarter of a step off Γ. The 4f shell of Dy is held in the core. The learned potential PET-MAD relaxed all 5 distinct arrangements of the added and missing atoms. It then searched for distortions from 184 shaken starts, and PBEsol relaxed its lowest 6 minima and went on from the lowest. The arrangements had two searches, of which the second and longer favoured symmetric ones, and replaced the first only if PBEsol put it 3 meV per formula unit lower. Each functional relaxed the atoms and the lattice itself, and went on downhill wherever a vibration at Γ was unstable, alone or with a strain, whose stiffness was taken from the learned potential. So only distortions with this cell's period were tried. Force constants are by central differences: along all 141 directions in PBEsol, and along the soft and polar ones (22 in r²SCAN+rVV10 and 32 in the LDA) in the others, with PBEsol's between the rest. Optical permittivities and Born charges are by perturbation theory, which VASP doesn't have for meta-GGAs. So each permittivity that is labelled r²SCAN+rVV10 has that functional's structure and forces, but PBEsol's optical part and Born charges on that structure. For fields of 1 MV/cm, the atoms are relaxed at fixed strain under the field's forces on their zero-field Born charges, with the symmetry that the field leaves. Gaps are on a finer mesh through Γ. A hybrid's is for the r²SCAN+rVV10 structure, as PBEsol's gap there plus the hybrid's change from it on a coarse mesh. The dielectric-dependent hybrid is PBE0 with its share of exact exchange set to 1 over PBEsol's mean optical permittivity there.", "definitions": "Permittivities are relative and at fixed strain, for one domain with classical ions at 0 K, and have no part from moving walls, hopping defects or carriers. a, b and c are the conventional axes of the ideal anatase structure, as this cell deforms them. Where it shears them, values along a, b and c are along the three perpendicular directions that lie nearest to them. A mean is a third of the trace. A numerical range is for every force constant being 0.1 eV/Å² stiffer or softer, and a permittivity is given as over a value where a direction that carries a dipole is too flat to resolve. The permittivity between two fields is the change in electric displacement over the change in field, each applied to the relaxed cell. An axis's soft mode is the lowest transverse vibration that gives at least a tenth of the ions' permittivity along it, or else the one that gives most. Where several give about a tenth, a slight change in the forces can change which that is. A negative frequency is an imaginary one. A polar distortion is one that allows a polarisation which the ions on their ideal sites wouldn't, and may be only a dopant's off-centring. Shifts are from the nearest ideal sites, less the anions' mean shift. Their polarisation has no part from the electrons, and includes that of the atoms that move around a dopant or vacancy, which isn't ferroelectricity. Space groups hold within 0.012 Å, and coordinations are Hoppe's effective ones. A cell's framework is the bonds of the cations on Ti's sites, up to 1.3 times each one's mean length. The cell counts as its phase while it keeps most of the ideal framework's bonds, gains few others, and keeps roughly its shape, so it may be tilted, distorted, or rebuilt around a dopant.", "known_errors": ["Against measurements, where the first method is judged by marks that were set beforehand. In these checks alone, a cell with any polar distortion counts as having a 1/ε of 0, since none of the measured crystals is ferroelectric.", "1/ε of rutile, anatase, SnO₂ and GeO₂ at room temperature, in r²SCAN+rVV10, PBEsol and the LDA: 7 values are off by a mean 27%, 31% and 21%, or with signs −23%, −31% and −19% (mark 20%). That misses.", "1/ε of rutile, titanates and BaZrO₃ under 50 K, in r²SCAN+rVV10, PBEsol and the LDA: 6 values are off by a mean 32%, 49% and 31%, or with signs −27%, −49% and −2.7% (mark 20%). That misses.", "1/ε between undoped oxides or their axes, in r²SCAN+rVV10, PBEsol and the LDA: 20 changes are off by 23%, 24% and 26% of their mean size (mark 50%); the sign is right in 20, 20 and 20 of 20 (mark 80%). That passes. Scored again afterwards, with each polar cell's own permittivity: 20 changes are off by 24%, 26% and 26% of their mean size; the sign is right in 20, 19 and 20 of 20.", "1/ε with doping or alloying, in rutile, perovskites and MgO, where Al in rutile has only a sign, in r²SCAN+rVV10, PBEsol and the LDA: 7 changes are off by 132%, 122% and 136% of their mean size (mark 50%); the sign is right in 8, 5 and 7 of 10 (mark 80%). That misses. Scored again afterwards, with each polar cell's own permittivity: 7 changes are off by 62%, 72% and 63% of their mean size; the sign is right in 8, 6 and 7 of 10.", "SrTiO₃'s permittivity between ±1 MV/cm at room temperature, from a fit that is probably extrapolated, and which of two directions in rutile a field lowers more, in r²SCAN+rVV10, PBEsol and the LDA: 1 value is off by 39%, 54% and 17%, or with signs 39%, 54% and 17% (mark 30%); the sign is right in 1, 1 and 1 of 1 (mark 100%). That misses.", "Undoped oxides' soft modes at room temperature, in r²SCAN+rVV10, PBEsol and the LDA: 11 values are off by a mean 17%, 27% and 15%, or with signs −14%, −27% and −9% (mark 15%). That misses.", "Undoped oxides' lattice constants at room temperature, in r²SCAN+rVV10, PBEsol and the LDA: 12 values are off by a mean 0.2%, 0.3% and 1.2%, or with signs −0.2%, −0.3% and −1.2% (mark 0.5%). That passes.", "Undoped oxides' optical permittivity, which for the first method is PBEsol's on its structure, in r²SCAN+rVV10, PBEsol and the LDA: 7 values are off by a mean 15%, 16% and 15%, or with signs 15%, 16% and 15% (mark 10%). That misses.", "Undoped oxides' gaps, mostly optical ones, in HSE06, the dielectric-dependent hybrid, r²SCAN+rVV10, PBEsol and the LDA: 18 values are off by a mean 8%, 6%, 29%, 42% and 40%, or with signs −2.6%, 3.0%, −29%, −42% and −40% (mark 10%); 11 changes are off by 38%, 20%, 38%, 48% and 43% of their mean size (mark 50%); the sign is right in 10, 11, 10, 9 and 10 of 11 (mark 80%). That passes.", "A ferroelectric cell's permittivity is that of one frozen domain. So a dopant or strain that makes it more polar can lower it here, and yet raise it at room temperature, by bringing the Curie point nearer. No such permittivity has a check against measurements.", "A finer k-mesh moved a soft mode's force constant by up to 0.1 eV/Å² in rutile, anatase and SrTiO₃, which is about 3% of a permittivity of 100, and 30% of one of 1,000. Equivalent axes can differ by as much. Four cases were repeated whole on finer meshes, which moved their gaps by under 1%.", "In the first 63 repeats in Quantum ESPRESSO, with other potentials, PBEsol's 1/ε differed by a median 3%. Soft crystals differed more: KTaO₃'s permittivity was about 330 here and 2,500 there, and BaO's 109 and 75.", "A doped cell is one arrangement, and not an average over them. So the arrangement, and the cell's shape, can decide the sign of a change, and of a trend with the share.", "The learned potential slightly favours polar forms. Of the first 135 cells that were searched again from another seed, two ended lower, by 1 and 4 meV per formula unit. "], "doubts": ["Some of these results are doubtful; see the notes after them."], "static_permittivity_along_a_b_c": {"r²SCAN+rVV10": [53.9, 60.1, 27.1], "PBEsol": [58.3, 63.9, 28.7], "LDA": [49.1, 110, 25.4]}, "mean_static_permittivity": {"r²SCAN+rVV10": 47.0, "PBEsol": 50.3, "LDA": 61.6}, "principal_static_permittivities": {"r²SCAN+rVV10": [25.7, 53.6, 61.8], "PBEsol": [27.2, 57.6, 66.1], "LDA": [24.9, 49.6, 110]}, "optical_permittivity_along_a_b_c": {"PBEsol on the r²SCAN+rVV10 structure": [6.4, 6.43, 5.87], "PBEsol": [6.38, 6.41, 5.86], "LDA": [6.46, 6.52, 5.9]}, "along b (the most polarisable axis in PBEsol)": {"static_permittivity's_numerical_range": {"r²SCAN+rVV10": [58.6, 61.9], "PBEsol": [62.1, 66.5], "LDA": [91.9, 165]}, "permittivity_between_fields_of_±1_MV_per_cm": {"r²SCAN+rVV10": 79.6, "PBEsol": 85.3, "LDA": 68.7}, "polarisation_gained_in_each_field_uC_per_cm2": {"r²SCAN+rVV10": [4.87, 9.06], "PBEsol": [5.22, 9.71], "LDA": [5.83, 6.17]}, "energy_stored_in_each_field_J_per_cm3": {"r²SCAN+rVV10": [2.39, 2.77], "PBEsol": [2.57, 2.87], "LDA": [2.59, 2.65]}}, "soft_mode_along_a_b_c_per_cm": {"r²SCAN+rVV10": [246, 236, 315], "PBEsol": [237, 228, 305], "LDA": [247, 35, 320]}, "its_share_of_the_ions'_permittivity": {"r²SCAN+rVV10": [0.43, 0.44, 0.18], "PBEsol": [0.41, 0.37, 0.22], "LDA": [0.46, 0.26, 0.26]}, "the_cell's_lowest_and_highest_optical_vibration_per_cm": {"PBEsol": [53, 857]}, "gap_eV": {"r²SCAN+rVV10": 2.55, "PBEsol": 2.16, "LDA": 2.13, "HSE06": 3.69, "dielectric-dependent hybrid": 3.59}, "dielectric-dependent_hybrid's_share_of_exact_exchange": 0.16, "space_group": {"r²SCAN+rVV10": "P1, with a polar distortion", "PBEsol": "P1, with a polar distortion", "LDA": "P1, with a polar distortion"}, "a_b_c_A": {"r²SCAN+rVV10": [3.806, 3.808, 9.718], "PBEsol": [3.802, 3.802, 9.74], "LDA": [3.773, 3.768, 9.661]}, "angles_deg": {"r²SCAN+rVV10": [89.9, 90.4, 90.0], "PBEsol": [89.9, 90.4, 90.0], "LDA": [90.0, 90.5, 90.0]}, "volume_per_formula_unit_A3": {"r²SCAN+rVV10": 35.21, "PBEsol": 35.2, "LDA": 34.34}, "mean_polar_shift_of_Ti_along_a_b_c_A": {"r²SCAN+rVV10": [0.011, 0.007, -0.003], "PBEsol": [0.013, 0.008, -0.003], "LDA": [0.015, 0.001, -0.002]}, "polarisation_of_the_ions'_shifts_by_formal_charges_uC_per_cm2": {"r²SCAN+rVV10": 2.3, "PBEsol": 2.6, "LDA": 2.6}, "what_explains_them_in_r²SCAN+rVV10": {"by_element": {"Ti": {"mean_bond_A": 1.946, "shortest_bond_A": 1.806, "coordination": 5.8, "largest_shift_A": 0.17, "mean_PBEsol_born_charge_along_a_b_c_e": [6.29, 6.36, 5.5]}, "Dy": {"mean_bond_A": 2.164, "shortest_bond_A": 2.122, "coordination": 5.8, "largest_shift_A": 0.01, "mean_PBEsol_born_charge_along_a_b_c_e": [4.37, 4.36, 4.23]}, "Ta": {"mean_bond_A": 1.975, "shortest_bond_A": 1.947, "coordination": 5.9, "largest_shift_A": 0.02, "mean_PBEsol_born_charge_along_a_b_c_e": [7.35, 7.01, 6.95]}, "O": {"largest_shift_A": 0.26, "mean_PBEsol_born_charge_along_a_b_c_e": [-3.12, -3.14, -2.75]}}, "framework's_bonds": {"ideal": 96, "lost": 0, "new": 0}, "valence_edge": {"over_the_mean_potential_at_the_oxygen_cores_eV": 122.34, "elements'_shares": {"O": 0.96}}, "conduction_edge": {"over_the_mean_potential_at_the_oxygen_cores_eV": 124.89, "elements'_shares": {"Ti": 0.95}}}, "changes": {"from": "anatase TiO₂, stress-free", "1000 over the mean static permittivity": {"r²SCAN+rVV10": 0.3, "PBEsol": 0.6, "LDA": -6.2, "methods_agree_on_the_sign": "no"}, "the permittivity between fields of ±1 MV/cm along the most polarisable axis": {"r²SCAN+rVV10": 22.3, "PBEsol": 22.7, "LDA": 15.6, "methods_agree_on_the_sign": "yes"}, "the gap, in eV": {"r²SCAN+rVV10": 0.0, "PBEsol": 0.02, "LDA": 0.02, "HSE06": 0.0, "dielectric-dependent hybrid": 0.09, "methods_agree_on_the_sign": "too close to tell"}}, "r²SCAN+rVV10_structure": {"cell_A": [[7.612, -0.001, -0.026], [-0.001, 7.615, 0.009], [-0.032, 0.01, 9.718]], "fractional_positions": {"Ti": "0.0026 0.0100 0.9891; 0.2682 0.2493 0.5104; 0.2472 0.9967 0.7489; 0.0026 0.5095 0.9895; 0.2502 0.7494 0.5015; 0.0042 0.7508 0.2356; 0.2473 0.4981 0.7489; 0.4976 0.0031 0.0000; 0.7634 0.2493 0.5115; 0.5006 0.2498 0.2551; 0.7436 0.9995 0.7573; 0.4977 0.4978 0.0001; 0.4946 0.7499 0.2423; 0.7438 0.4959 0.7573", "Dy": "0.0002 0.2507 0.2507", "Ta": "0.7511 0.7495 0.4991", "O": "0.9909 0.9840 0.1867; 0.2526 0.2491 0.7137; 0.9994 0.2495 0.4832; 0.2535 0.0016 0.9538; 0.2513 0.9960 0.5457; 0.0026 0.2504 0.0168; 0.2699 0.2489 0.3108; 0.9993 0.9944 0.7865; 0.9903 0.5176 0.1879; 0.2518 0.7489 0.7055; 0.0013 0.7503 0.4519; 0.2532 0.4986 0.9542; 0.2506 0.5027 0.5457; 0.0097 0.7508 0.0247; 0.2490 0.7499 0.2913; 0.9992 0.5055 0.7868; 0.4986 0.9994 0.2048; 0.7470 0.2490 0.7167; 0.5021 0.2504 0.4806; 0.7472 0.9978 0.9544; 0.7496 0.9973 0.5479; 0.5033 0.2501 0.0467; 0.7315 0.2487 0.3143; 0.4982 0.9970 0.7932; 0.4988 0.4999 0.2050; 0.7444 0.7489 0.7084; 0.4983 0.7492 0.4542; 0.7475 0.5027 0.9546; 0.7504 0.5014 0.5479; 0.4981 0.7499 0.0432; 0.7475 0.7503 0.2922; 0.4982 0.5006 0.7935"}}, "notes_on_the_results": {"doubts": ["In the LDA a vibration that carries a dipole is so soft that the static permittivity along b (the most polarisable axis in PBEsol) is uncertain by more than 20%.", "In r²SCAN+rVV10 and PBEsol a field of 1 MV/cm seems to switch the cell to another polarisation or form, which may even lie slightly lower, so the permittivity between the fields includes that jump, and may not be reversible.", "In r²SCAN+rVV10, PBEsol and the LDA the cell is polar, so its permittivity may be a frozen ferroelectric's, and far from that at room temperature."]}, "run_times": ["a search with the learned potential PET-MAD (48 atoms): 227 s on 16 vCPUs (Intel Xeon).", "a search with the learned potential PET-MAD (48 atoms): 314 s on 32 vCPUs (Intel Xeon).", "PBEsol relaxation in VASP, 7 runs (48 atoms): 458 to 1,104 s each on 32 vCPUs (AMD EPYC, Intel Xeon).", "PBEsol forces on displaced atoms in VASP, 11 runs (48 atoms): 1,512 to 3,715 s each on 32 vCPUs (AMD EPYC, Intel Xeon).", "r²SCAN+rVV10 relaxation in VASP, 2 runs (48 atoms): 824 to 1,477 s each on 32 vCPUs (AMD EPYC).", "PBEsol permittivity and Born charges by perturbation theory in VASP, 2 runs (48 atoms): 1,736 to 2,043 s each on 32 vCPUs (AMD EPYC).", "r²SCAN+rVV10 forces on displaced atoms in VASP, 6 runs (48 atoms): 1,157 to 1,911 s each on 32 vCPUs (AMD EPYC, Intel Xeon).", "r²SCAN+rVV10 relaxation under constant forces in VASP, 6 runs (48 atoms): 783 to 1,692 s each on 32 vCPUs (AMD EPYC, Intel Xeon).", "r²SCAN+rVV10 levels on a fine mesh in VASP (48 atoms): 3,005 s on 32 vCPUs (Intel Xeon).", "PBEsol relaxation under constant forces in VASP, 3 runs (48 atoms): 248 to 1,349 s each on 32 vCPUs (AMD EPYC, Intel Xeon).", "PBEsol levels on a fine mesh in VASP, 2 runs (48 atoms): 1,094 to 1,155 s each on 32 vCPUs (AMD EPYC).", "LDA relaxation in VASP (48 atoms): 886 s on 32 vCPUs (AMD EPYC).", "LDA forces on displaced atoms in VASP, 5 runs (48 atoms): 391 to 1,416 s each on 32 vCPUs (AMD EPYC, Intel Xeon).", "LDA permittivity and Born charges by perturbation theory in VASP (48 atoms): 1,634 s on 32 vCPUs (AMD EPYC).", "LDA relaxation under constant forces in VASP, 2 runs (48 atoms): 653 to 672 s each on 32 vCPUs (AMD EPYC).", "LDA levels on a fine mesh in VASP (48 atoms): 1,010 s on 32 vCPUs (AMD EPYC).", "HSE06 single point in VASP (48 atoms): 4,374 s on 32 vCPUs (AMD EPYC).", "dielectric-dependent hybrid single point in VASP (48 atoms): 2,122 s on 32 vCPUs (AMD EPYC)."]}